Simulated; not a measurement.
{"formula": "C13H14N2O3S", "space_group": "P-1", "property": "relaxed structure and formation energy", "method": {"name": "r²SCAN+rVV10", "program": "dft", "known_error": "On molecular and organic crystals with hydrogen in our tests, none with a Hubbard U, it put 14 formation energies 0.1 eV per atom below their measured enthalpies, and made volumes 5% too small, on average. Its competing phases and elements may have used any of our builds. Put on one zero, their energies agreed within 0.13 meV per atom in nine of ten, but about one magnetic run in fifty ended in another state."}, "notes": ["The hull is built from a list of measured and predicted phases of these elements, in the same method. Most of those were relaxed by a learned potential and then loosely by DFT, which in a few left the potential's cell as it was.", "The formation energy leaves out zero-point energy, which matters with so much hydrogen, and in our tests those of compounds rich in N–H bonds lay 0.06 to 0.19 eV per atom below their measured enthalpies.", "The cohesive energy is relative to free atoms, and not to free molecules.", "An organic compound can lie far above the hull and still keep, since its bonds change only over high barriers.", "The groups are judged by their atoms' distances, and leave out bonds to metals.", "A label such as C1 counts that element's sites, in the structure's order.", "The formation energy is relative to graphite, H₂ molecules, O₂ molecules, N₂ molecules and orthorhombic S₈.", "Our list of phases has no other structure of this formula, so none was compared.", "In a crystal of molecules, the gap in r²SCAN+rVV10 was typically 35 to 45% narrower than by G₀W₀ in our tests."], "values": {"formation_energy_eV_per_atom": -0.228, "energy_above_hull_meV_per_atom": 189, "cohesive_energy_eV_per_atom": 4.9, "band_gap_eV": 2.59, "gap_is_direct": false, "least_direct_gap_eV": 2.6, "density_g_per_cm3": 1.54, "volume_Å3_per_atom": 9.11, "magnetic_order": "none", "covalent_groups_of_non_metals_per_formula_unit": {"C13H14N2O3S": 1}, "dimensions_of_bonding": 0, "is_polar": false, "nearest_neighbours_Å": {"H–O": 0.99, "H–N": 1.02, "C–H": 1.08, "C–O": 1.23, "C–N": 1.33, "C–C": 1.36, "C–S": 1.69}, "neighbours": {"C1, C2, C11 and C12": "1 H at 1.08 to 1.09 Å and 2 C at 1.38 to 1.40 Å (C–C–C 119 to 121°)", "C3": "2 C at 1.36 and 1.49 Å and 1 N at 1.38 Å", "C4 and C6": "3 C at 1.36 to 1.52 Å", "C5": "1 H at 1.09 Å, 1 N at 1.46 Å and 2 C at 1.52 Å", "C7": "3 H (1 at 1.08 and 2 at 1.09 Å) and 1 C at 1.49 Å", "C8": "1 O at 1.36 Å and 2 C at 1.39 and 1.40 Å", "C9": "2 N at 1.33 and 1.37 Å (116° apart) and 1 S at 1.69 Å", "C10": "2 O at 1.23 and 1.34 Å and 1 C at 1.45 Å", "C13": "3 H (1 at 1.08 and 2 at 1.09 Å) and 1 O at 1.44 Å", "H1": "1 N at 1.02 Å, facing 1 O at 2.11 Å (N–H···O 135°)", "H2, H3, H4, H5, H6, H8, H10, H11, H12, H13 and H14": "1 C at 1.08 to 1.09 Å", "H7": "1 O at 0.99 Å, facing 1 S at 2.14 Å (O–H···S 154°)", "H9": "1 N at 1.02 Å, facing 1 O at 1.88 Å (N–H···O 167°)", "O1": "1 H at 0.99 Å and 1 C at 1.36 Å", "O2": "2 C at 1.34 and 1.44 Å (115° apart)", "O3": "1 C at 1.23 Å", "N1 and N2": "1 H at 1.02 Å and 2 C at 1.33 to 1.46 Å (C–N–C 124°)", "S": "1 C at 1.69 Å"}, "lowest_mixture_of_other_formulas": [{"formula": "C", "share_of_atoms": 0.394}, {"formula": "(NH4)2S", "space_group": "Fm-3m", "share_of_atoms": 0.333, "formation_energy_eV_per_atom": -0.377, "structure_is_from": "OQMD"}, {"formula": "H2O", "space_group": "R-3", "share_of_atoms": 0.273, "formation_energy_eV_per_atom": -1.067, "structure_is_from": "the Materials Project"}], "energy_above_that_mixture_meV_per_atom": 189}, "structure": {"cell": {"a": 7.288, "b": 7.483, "c": 11.061, "alpha": 87.57, "beta": 86.33, "gamma": 88.66}, "sites": [["C", "2i", 0.0136, 0.1527, 0.1292], ["C", "2i", 0.0276, 0.9819, 0.1808], ["C", "2i", 0.0934, 0.7021, 0.4405], ["C", "2i", 0.0788, 0.2864, 0.6005], ["C", "2i", 0.1066, 0.3073, 0.7338], ["C", "2i", 0.1258, 0.1262, 0.7995], ["C", "2i", 0.1502, 0.7311, 0.5653], ["C", "2i", 0.1573, 0.7812, 0.9043], ["C", "2i", 0.2195, 0.5951, 0.2473], ["C", "2i", 0.2471, 0.2482, 0.5275], ["C", "2i", 0.294, 0.0615, 0.8379], ["C", "2i", 0.3106, 0.89, 0.8906], ["C", "2i", 0.392, 0.1335, 0.3507], ["H", "2i", 0.0318, 0.5471, 0.1277], ["H", "2i", 0.0447, 0.6915, 0.6342], ["H", "2i", 0.1336, 0.236, 0.1137], ["H", "2i", 0.161, 0.9309, 0.2055], ["H", "2i", 0.1741, 0.8732, 0.5764], ["H", "2i", 0.2307, 0.3834, 0.7434], ["H", "2i", 0.2737, 0.5866, 0.9975], ["H", "2i", 0.2775, 0.6564, 0.5805], ["H", "2i", 0.3695, 0.6603, 0.3877], ["H", "2i", 0.3491, 0.0967, 0.2633], ["H", "2i", 0.4131, 0.1465, 0.8262], ["H", "2i", 0.4418, 0.8389, 0.9199], ["H", "2i", 0.4638, 0.0217, 0.3947], ["H", "2i", 0.4795, 0.2493, 0.3385], ["O", "2i", 0.1657, 0.6092, 0.9485], ["O", "2i", 0.2243, 0.1769, 0.4205], ["O", "2i", 0.4006, 0.2741, 0.5622], ["N", "2i", 0.0489, 0.5901, 0.212], ["N", "2i", 0.2389, 0.6561, 0.3604], ["S", "2i", 0.4071, 0.5276, 0.1622]], "relaxed_in": "r²SCAN+rVV10", "before_relaxation": {"source": "a measured one from the Crystallography Open Database", "space_group": "P-1", "cell": {"a": 7.302, "b": 7.685, "c": 11.471, "alpha": 88.34, "beta": 84.87, "gamma": 89.94}, "sites": [["C", "2i", 0.007, 0.1559, 0.1399], ["C", "2i", 0.0171, 0.9925, 0.19], ["C", "2i", 0.0784, 0.7091, 0.4271], ["C", "2i", 0.0918, 0.2811, 0.6099], ["C", "2i", 0.118, 0.2981, 0.7393], ["C", "2i", 0.1324, 0.1204, 0.8004], ["C", "2i", 0.1342, 0.7354, 0.5479], ["C", "2i", 0.1558, 0.7871, 0.901], ["C", "2i", 0.2062, 0.6046, 0.2388], ["C", "2i", 0.2615, 0.2492, 0.5356], ["C", "2i", 0.2924, 0.0628, 0.8433], ["C", "2i", 0.3074, 0.8967, 0.8943], ["C", "2i", 0.4034, 0.1552, 0.3554], ["H", "2i", 0.0149, 0.538, 0.1486], ["H", "2i", 0.0477, 0.678, 0.6042], ["H", "2i", 0.1095, 0.2284, 0.1335], ["H", "2i", 0.1268, 0.9563, 0.2182], ["H", "2i", 0.1363, 0.8576, 0.5627], ["H", "2i", 0.232, 0.3627, 0.7462], ["H", "2i", 0.2489, 0.6081, 0.984], ["H", "2i", 0.2545, 0.6873, 0.5541], ["H", "2i", 0.335, 0.68, 0.3682], ["H", "2i", 0.3711, 0.1151, 0.2814], ["H", "2i", 0.3938, 0.1367, 0.8381], ["H", "2i", 0.4166, 0.8604, 0.9232], ["H", "2i", 0.4744, 0.0675, 0.3921], ["H", "2i", 0.4746, 0.2601, 0.3431], ["O", "2i", 0.1613, 0.6193, 0.9445], ["O", "2i", 0.2382, 0.1894, 0.4299], ["O", "2i", 0.4147, 0.2737, 0.5673], ["N", "2i", 0.0359, 0.6024, 0.206], ["N", "2i", 0.2256, 0.6666, 0.3477], ["S", "2i", 0.3916, 0.5329, 0.1553]]}}, "measured": ["Measured at an unlisted temperature: a = 7.302 Å, b = 7.685 Å, c = 11.471 Å, α = 88.34°, β = 84.87° and γ = 89.94° (Fathima et al., Acta crystallographica. Section E, Structure reports online, 2014; COD 2311218). The relaxed volume is 6.2% smaller. In the measured cell, the relaxed fractional coordinates put every atom but H within 0.25 Å of its measured place, and every H within 0.43 Å. A measured place of H is often rough, above all where it was found with X-rays, which hardly see H and put it too near the atom that it is bonded to."], "notes_on_the_results": {"notes": ["DFT reaches this structure both by itself and after a learned potential has taken the relaxation's first steps. No distortion of lower symmetry was looked for, except any that an order of spins or orbitals brings, so the crystal may be unstable against one.", "Its volume ends 6% smaller than in the measured structure from which it began. The calculation leaves out thermal and zero-point expansion.", "The strongest bonds, judged by their lengths, form separate C₁₃H₁₄O₃N₂S groups, and the shortest contact between those is H–O at 1.88 Å. Between atoms other than H it is O–N at 2.88 Å.", "No moments survive from a start with parallel spins.", "The band gap is indirect, from a point near k = (0.34, 0.21, −0.42) to the zone-boundary point k = (0.5, 0.5, 0.5). At their nearest, the two edges' k-points lie 0.28 Å⁻¹ apart. The least direct gap lies at the zone-boundary point k = (0.5, 0.5, 0.5). Here k is in the reciprocal axes of the conventional cell."]}, "run_times": {"relaxation_and_ground_state": ["The learned potential PET-MAD, first guess at the structure, which DFT may not use (66 atoms): 28 s on 4 vCPUs (Intel Xeon).", "r²SCAN+rVV10 single point, 2 runs (66 atoms, 18 k-points, spin-polarised): 16 to 28 s each on 16 vCPUs (Intel Xeon).", "r²SCAN+rVV10 relaxation, 4 runs (66 atoms): from 27 s (72 k-points, 2 steps) to 48 s (18 k-points, 19 steps) on 16 vCPUs (Intel Xeon), summing to 2.3 min.", "r²SCAN+rVV10 single point with band energies, 3 runs (66 atoms, 18 k-points): from 13 s (bands at 31 k-points) to 35 s (bands at 96 k-points) on 16 vCPUs (Intel Xeon), summing to 68 s.", "Together these used 68 vCPU-minutes."]}}